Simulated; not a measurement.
{"formula": "Ba2Nb6O15(TeO3)2", "space_group": "C2/m", "property": "band gap under pressure", "method": {"name": "r²SCAN, from cells of slightly less and more volume with the shape and atoms relaxed, at 0 K", "program": "dft", "known_error": "In our tests of r²SCAN on nine mostly stiff crystals without moments, the gap's dE/d ln V was on average 1.0 eV from the measured one and its dE/dP 7 meV per GPa, though a soft crystal's error per GPa can be many times that."}, "notes": ["The slopes leave out spin–orbit coupling, which can change them.", "The remaining notes are on the crystal's structure and ground state.", "The gap in r²SCAN is typically 20 to 30% too narrow, by our tests."], "caution": "Some of these results are doubtful; see the notes after them.", "values": {"gap_slope_with_pressure_meV_per_GPa": 15.8, "gap_slope_with_log_volume_eV": -2.02, "least_direct_gap_slope_with_log_volume_eV": -2.77, "hydrostatic_bulk_modulus_GPa": 128}, "structure": {"cell": {"a": 16.757, "b": 5.705, "c": 9.645, "beta": 96.78}, "sites": [["Ba", "4i", 0.1393, 0, 0.5285], ["Nb", "4i", 0.0982, 0, 0.9155], ["Nb", "4i", 0.3234, 0, 0.8308], ["Nb", "4i", 0.4808, 0, 0.3369], ["Te", "4i", 0.2746, 0, 0.2493], ["O", "2a", 0, 0, 0], ["O", "4h", 0, 0.2788, 0.5], ["O", "4i", 0.2095, 0, 0.8496], ["O", "4i", 0.358, 0, 0.3975], ["O", "4i", 0.4183, 0, 0.7209], ["O", "8j", 0.0659, 0.2408, 0.7788], ["O", "8j", 0.145, 0.2489, 0.0535], ["O", "8j", 0.2183, 0.2407, 0.331]], "relaxed_in": "r²SCAN", "starting_structure": "a measured one from the Crystallography Open Database"}, "ground_state": {"method": "r²SCAN", "program": "dft", "energy_above_hull_meV_per_atom": 0, "band_gap_eV": 2.74, "band_gap_with_spin_orbit_eV": 2.73, "magnetic_order": "none"}, "notes_on_the_results": {"notes": ["With 2% less and more volume (steps of 0.02 in ln V), and the shape and atoms relaxed, the pressure changes by +2.67 and −2.44 GPa, which is a bulk modulus of 128 GPa. Each 1% of volume changes a by 0.16%, b by 0.36% and c by 0.48%, and the angles too.", "The r²SCAN gap changes by +39 meV when squeezed and by −41 meV when stretched, so dE/d ln V is −2.02 eV and dE/dP is 15.8 meV per GPa.", "The least direct gap changes by +56 meV when squeezed and by −54 meV when stretched, so its dE/d ln V is −2.77 eV and its dE/dP is 21.6 meV per GPa.", "Its elastic constants didn't settle whether the structure is mechanically stable, and these results are for it with its symmetry kept."]}, "run_times": {"this_property": ["r²SCAN relaxation in a fixed cell, 7 runs (31 atoms, 96 k-points): from 36 s (4 steps) to 74 s (8 steps) on 16 vCPUs (AMD EPYC), summing to 6.8 min.", "r²SCAN single point with band energies, 3 runs (31 atoms, 24 k-points): from 15 s (bands at 51 k-points) to 19 s (bands at 52 k-points) on 16 vCPUs (AMD EPYC), summing to 49 s.", "Together these used 2.0 vCPU-hours."]}}